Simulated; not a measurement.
{"formula": "PdS", "space_group": "P4_2/m", "property": "relaxed structure and ground state", "method": {"name": "AM05", "program": "VASP 6.6.1", "in_general": "The crystal is relaxed with density functional theory in VASP, a plane-wave PAW code, using AM05, a GGA functional, with spin. DFT starts from a learned potential's guess (PET-MAD or PET-OMat) where that lies near the starting structure, and from the starting structure too where the guess goes far. A few collinear magnetic orders are tried wherever a moment survives, and the relaxation keeps the starting symmetry unless such an order lowers it. All this is at 0 K, for perfectly ordered crystals, without zero-point energy, spin–orbit coupling, a Hubbard U or long-range dispersion forces. VASP gives the energies, forces and stresses, and our own optimiser moves the atoms and the cell, with the stress corrected for the finite cutoff."}, "values": {"volume_Å3_per_atom": 16.85, "density_g_per_cm3": 6.82, "band_gap_eV": 0.0, "magnetic_order": "none"}, "structure": {"cell": {"a": 6.404, "c": 6.575}, "sites": [["Pd", "2c", 0, 0.5, 0], ["Pd", "2e", 0, 0, 0.25], ["Pd", "4j", 0.4709, 0.2578, 0], ["S", "8k", 0.1944, 0.3068, 0.2276]], "relaxed_in": "AM05", "starting_structure": "a measured one from the Crystallography Open Database", "before_relaxation": {"space_group": "P4_2/m", "cell": {"a": 6.429, "c": 6.611}, "sites": [["Pd", "2c", 0, 0.5, 0], ["Pd", "2e", 0, 0, 0.25], ["Pd", "4j", 0.4678, 0.2571, 0], ["S", "8k", 0.1936, 0.3075, 0.229]]}}, "measured": ["Measured at an unlisted temperature: a = 6.429 Å and c = 6.611 Å (Brese et al., Acta Crystallographica C, 1985; COD 9013399). The relaxed volume is 1.3% smaller. In the measured cell, the relaxed fractional coordinates put every atom within 0.02 Å of its measured place."], "notes_on_the_results": {"notes": ["Relaxed PdS: space group P4_2/m, 16 atoms in the primitive cell, 16.85 Å³ per atom, 6.82 g/cm³", "Neighbours: Pd1 has 8 S (4 at 2.31 and 4 at 3.30 Å) [PdS₄ square, angles 81 to 99°]. Pd2 has 4 S at 2.33 Å [PdS₄ square]. Pd3 has 4 S (2 at 2.32 and 2 at 2.34 Å) [PdS₄ square, angles 80 to 101°]. S has 5 Pd (4 at 2.31 to 2.34 and 1 at 3.30 Å). The shortest Pd–Pd distance is 3.12 Å.", "Elemental S couldn't be calculated in AM05, so there is no formation energy.", "Magnetism: no moments. No lower state came from starting with parallel spins.", "Band gap (AM05): none, or under 0.05 eV, as the valence and conduction bands touch or nearly do. They are at most 0.04 eV apart, and the search goes no further. The density of states at the Fermi level, averaged over about 0.1 eV, is under 0.02 per eV per atom."]}, "run_times": {"this_calculation": ["VASP, AM05 single point, 5 runs (16 atoms): from 29 s (96 k-points, light settings) to 97 s (180 k-points) on 32 vCPUs, summing to 4.8 min.", "The learned potential PET-OMat, finite-difference Hessian to precondition DFT's relaxation (16 atoms): 12 s on 4 vCPUs (Intel Xeon).", "VASP, AM05 relaxation (16 atoms, 96 k-points, 3 steps): 5.3 min on 32 vCPUs (AMD EPYC).", "VASP, AM05 single point with band energies (16 atoms, 180 k-points, bands at 306 k-points): 6.3 min on 32 vCPUs (Intel Xeon).", "Together these used 8.8 vCPU-hours."]}}